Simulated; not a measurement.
{"formula": "V7Au", "space_group": "Pm-3", "property": "relaxed structure and formation energy", "method": {"name": "r²SCAN", "program": "our DFT code", "known_error": "On alloys and other crystals with few anions or none in our tests, it missed measured formation enthalpies by 0.05 eV per atom and volumes by 1.5% on average. Its competing phases and elements may have used any of our builds. Put on one zero, their energies agreed within 0.13 meV per atom in nine of ten, but about one magnetic run in fifty ended in another state."}, "notes": ["A learned potential took the relaxation's first steps, and DFT finished it. No distortion of lower symmetry was looked for, except any that an order of spins or orbitals brings, so the crystal may be unstable against one.", "The values with spin–orbit coupling rest on a further run, with no atom moved. All the others leave it out. In our tests on six compounds, our DFT code and VASP differed by 0.01 eV per atom on average in the coupling's effect on the formation energy.", "The hull is built from a list of measured and predicted phases of these elements, in the same method. Most of those were relaxed by a learned potential and then loosely by DFT, which in a few left the potential's cell as it was.", "In our tests the cohesive energies of 22 transition metals missed by 0.4 eV per atom on average, and a compound carries its elements' errors in proportion.", "The states at the Fermi level are averaged over about 0.1 eV.", "A label such as V1 counts that element's sites, in the structure's order.", "The formation energy is relative to bcc V and fcc Au."], "structure": {"cell": {"a": 4.793}, "sites": [["V", "1a", 0, 0, 0], ["V", "6f", 0.242, 0, 0.5], ["Au", "1b", 0.5, 0.5, 0.5]], "relaxed_in": "r²SCAN", "before_relaxation": {"source": "a guess, made by putting other elements into another crystal's structure, and relaxing or resizing it with learned potentials", "space_group": "Pm-3", "cell": {"a": 4.794}, "sites": [["V", "1a", 0, 0, 0], ["V", "6f", 0.2397, 0, 0.5], ["Au", "1b", 0.5, 0.5, 0.5]]}}, "values": {"formation_energy_eV_per_atom": -0.071, "energy_above_hull_meV_per_atom": 0, "cohesive_energy_eV_per_atom": 4.59, "band_gap_eV": 0.0, "states_at_fermi_level_per_eV_per_atom": 1.19, "unenhanced_sommerfeld_coefficient_mJ_per_K2_per_mol_of_atoms": 2.81, "density_g_per_cm3": 8.35, "volume_Å3_per_atom": 13.77, "magnetic_order": "none", "formation_energy_with_spin_orbit_eV_per_atom": -0.093, "band_gap_with_spin_orbit_eV": 0.0, "states_at_fermi_level_with_spin_orbit_per_eV_per_atom": 1.19, "dimensions_of_bonding": 3, "is_polar": false, "nearest_neighbours_Å": {"V–V": 2.32, "V–Au": 2.7}, "neighbours": {"V1": "12 V at 2.66 Å [distorted icosahedron]", "V2": "12 V at 2.32 to 2.94 Å and 2 Au at 2.70 Å", "Au": "12 V at 2.70 Å [icosahedron]"}, "lowest_mixture_of_other_formulas": [{"formula": "V8Au", "space_group": "I4/mmm", "share_of_atoms": 0.9, "formation_energy_eV_per_atom": -0.066, "structure_is_by_analogy": true}, {"formula": "V3Au", "space_group": "Pm-3n", "share_of_atoms": 0.1, "formation_energy_eV_per_atom": -0.121, "structure_is_from": "the Materials Project"}], "energy_above_that_mixture_meV_per_atom": 0}, "notes_on_the_results": {"notes": ["Another structure of this formula, one from Alexandria in space group I4/mmm, lies 18 meV per atom above the crystal.", "The relaxed crystal is itself among the listed phases, one built by analogy with a form of V₆AuGa.", "No lower state came from starting with parallel or opposed spins."]}, "run_times": {"relaxation_and_ground_state": ["The learned potential PET-OMat, first guess at the structure, which DFT may not use (8 atoms): 9 s on 4 vCPUs (AMD EPYC).", "Our DFT code, r²SCAN single point, 11 runs (8 atoms): from 6 s (432 k-points, light settings) to 27 s (432 k-points, spin-polarised, light settings) on 4 vCPUs (AMD EPYC), summing to 2.6 min.", "Our DFT code, r²SCAN single point, 5 runs (16 atoms, spin-polarised, light settings): from 13 s (6×6×6 k-mesh) to 33 s (216 k-points) on 16 vCPUs (AMD EPYC), summing to 96 s.", "Our DFT code, r²SCAN relaxation (8 atoms, 432 k-points, 4 steps): 10 s on 4 vCPUs (AMD EPYC).", "Our DFT code, r²SCAN single point with band energies (8 atoms, 432 k-points, bands at 121 k-points): 14 s on 4 vCPUs (AMD EPYC).", "Our DFT code, r²SCAN single point with density of states (8 atoms, 250 k-points, 2,000-point k-mesh for the density of states): 12 s on 4 vCPUs (AMD EPYC).", "Our DFT code, r²SCAN+SOC single point with density of states (8 atoms, 250 k-points, 2,000-point k-mesh for the density of states): 18 s on 16 vCPUs (AMD EPYC).", "Together these used 44 vCPU-minutes."]}}